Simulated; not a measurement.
{"formula": "Ti2Mn2Sn", "space_group": "Cmmm", "property": "optical response and colour of a metal", "method": {"name": "r²SCAN", "program": "dft", "known_error": "In our tests on 21 metals, its reflectance near 633 nm missed the measured one by 4 percentage points in the median, but by 19 to 28 in copper, TiN and AuAl₂, and in an earlier test by 38 in VN."}, "notes": ["The spectrum is that of independent particles, without local fields or spin–orbit coupling. The free electrons' damping isn't calculated, but taken as 0.1 eV. The transitions between bands are smeared by 0.1 eV, and their lifetimes, which would smooth peaks and dips, are left out.", "A reflectance is a flat surface's at normal incidence, and the colour is that of its mirror reflection in daylight. They and ε are means over polarisations. The film is free-standing and has that mean ε, and the sunlight is AM1.5G. The sphere is far smaller than the wavelength, and a value for a range is a mean over photon energy. The dip is the lowest clear local minimum from 390 to 750 nm, and its place is only rough.", "These are the figures of the magnetic order that is given, and can change much with that order. The plasma energy and colour can be far off if the moments are false.", "The lowest plasmon is taken as the first energy at which ε₁ rises through zero with an ε₂ under 2, or under 5 if that zero is sharp. The strongest peak of energy loss can lie far higher. Over 8 eV ε₁ often grazes zero, so the plasmon can be many eV wide, and another zero could have counted. Its energy hasn't been tested against measurement.", "The remaining notes are on the crystal's structure and ground state.", "r²SCAN can give a metal moments that are too large, or that the real one lacks, and can choose the wrong order.", "r²SCAN's large moments on Mn made several metals' volumes over 5% too large in our tests."], "structure": {"cell": {"a": 4.047, "b": 13.606, "c": 3.134}, "sites": [["Ti", "4i", 0, 0.1366, 0], ["Mn", "4j", 0, 0.3051, 0.5], ["Sn", "2c", 0.5, 0, 0.5]], "relaxed_in": "r²SCAN", "starting_structure": "a guess, made by putting other elements into a known structure and scaling its cell"}, "values": {"unscreened_plasma_energy_of_free_electrons_eV": 3.98, "least_unscreened_plasma_energy_over_polarisations_eV": 3.06, "polarisation_of_plasmon_and_onset": "along c", "lowest_plasmon_eV": 14.96, "interband_onset_eV": null, "reflectance_percent": {"450 nm": 50, "550 nm": 50, "633 nm": 49, "650 nm": 50}, "permittivity_at_633_nm": {"ε1": 2.6, "ε2": 17}, "dip_in_reflectance": {"wavelength_nm": 600, "reflectance_percent": 49}, "interband_ε2": {"0.5 eV": 59, "0.75 eV": 48, "1 eV": 35, "1.25 eV": 30, "1.5 eV": 21, "2 eV": 17, "3 eV": 17, "5 eV": 7.5}, "colour_CIELAB": {"L*": 76, "a*": 0, "b*": -1, "C*": 1}, "sunlight_absorbed_by_an_opaque_piece_percent": 43, "daylight_through_a_10_nm_film_percent": 24, "width_of_hyperbolic_range_eV": 0.0, "absorption_of_a_small_sphere_in_water_um2_per_um3": {"400 to 700 nm": 14, "700 to 1350 nm": 5.4}, "mean_interband_ε2_from_800_to_2500_nm": 37}, "ground_state": {"method": "r²SCAN", "program": "dft", "energy_above_hull_meV_per_atom": 166, "magnetic_order": "ferrimagnetic"}, "notes_on_the_results": {"notes": ["The free electrons' plasma energy is 3.98 eV (3.9 along a, 3.1 along b and 4.8 along c). The plasmon is given for light polarised along c, where the crystal conducts best. That polarisation's ε₁ first rises through zero at 2.30 eV, but with an ε₂ of 16 that is too damped to count as a plasmon. The lowest zero that is sharp, or has little loss, is the plasmon at 14.96 eV.", "For light polarised along c, the ε₂ of the transitions between bands is already over 1 at 0.3 eV, the lowest energy that is looked at, so no onset is given. A clear window, in which it stays under 1 just above the plasmon, is looked for only where the plasmon lies under 5 eV.", "At 633 nm, by axis, ε is 1.7 + 15i along a, 8.4 + 19i along b and −2.2 + 16i along c. Depending on the polarisation, it reflects 47% along a, 49% along b and 52% along c, a contrast of 5 points.", "The absorption of a small sphere of it in water has no strong, clear peak between 0.5 and 5 eV, but rises to 71 μm² per μm³ by 5 eV. The sphere's plasmon needs ε₁ near −3.5 and a small ε₂.", "From 0.85 eV to 2.30 eV, ε₁ is negative for one polarisation and positive for another, and that is the widest of several such stretches. But to count as hyperbolic it has to be larger in size than ε₂ in both, and no such range is 0.05 eV wide. Within that stretch it comes nearest at 1.72 eV, where ε is −2.5 + 18i along a, 8.5 + 19i along b and −7.8 + 17i along c.", "The remaining notes are on the crystal's structure and ground state.", "The search of magnetic orders also led to another form, with space group Cmmm and 17.34 Å³ per atom, which is 30 meV per atom lower, and which the energy above the hull doesn't count."]}, "run_times": {"this_property": ["r²SCAN single point with independent-particle optics (5 atoms, 960 k-points, 480-point k-mesh for the optics, 85 bands, k·p interpolation between the k-points, spin-polarised): 2.1 min on 4 vCPUs (AMD EPYC)."]}}